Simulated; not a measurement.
{"formula": "MnCoSb", "space_group": "Fm-3m", "property": "Bader charges", "method": {"name": "r²SCAN, with Bader's analysis of the density", "program": "our DFT code", "known_error": "In our tests on over 100 crystals, our DFT code's and VASP's mean charges of an element differed by 0.01 e in the median, and by about 0.3 e at most, in perchlorates, where our DFT code's match a calculation with all the electrons."}, "notes": ["Sites are numbered by element in the order of the structure's list, and are given only where an element's atoms differ by 0.05 e or more.", "A Bader charge is not an oxidation state: in a salt it's usually smaller, and in an alloy it also counts how the atoms share the space.", "Our own script averages the atoms' charges, and gives any maximum of the density on a bond between two like atoms of a non-metal or metalloid to those atoms.", "Electrons between the atoms, as in an electride, count as an atom's unless the density has a maximum there.", "The values leave out spin–orbit coupling.", "The remaining notes are on the crystal's structure and ground state.", "r²SCAN can give a metal moments that are too large, or that the real one lacks, and can choose the wrong order.", "r²SCAN's large moments on Mn made several metals' volumes over 5% too large in our tests."], "values": {"mean_charges_e": {"Mn": 0.68, "Co": -0.41, "Sb": -0.28}, "charges_of_unlike_sites_e": {"Mn1": 0.56, "Mn2": 0.69, "Mn3": 0.7, "Sb1": -0.17, "Sb2": -0.31}, "mean_basin_volumes_Å3": {"Mn": 12.6, "Co": 12.9, "Sb": 24.2}}, "structure": {"cell": {"a": 11.672}, "sites": [["Mn", "4a", 0, 0, 0], ["Mn", "4b", 0.5, 0.5, 0.5], ["Mn", "24d", 0, 0.25, 0.25], ["Co", "32f", 0.1222, 0.1222, 0.1222], ["Sb", "8c", 0.25, 0.25, 0.25], ["Sb", "24e", 0.258, 0, 0]], "relaxed_in": "r²SCAN", "starting_structure": "a calculated one from the Open Quantum Materials Database"}, "ground_state": {"method": "r²SCAN", "program": "our DFT code", "energy_above_hull_meV_per_atom": 0, "magnetic_order": "ferrimagnetic"}, "run_times": {"this_property": ["Our DFT code, r²SCAN single point with Bader charges (24 atoms, 6×6×6 k-mesh, spin-polarised): 86 s on 16 vCPUs (AMD EPYC)."]}}